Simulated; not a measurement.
{"step": "RhCl(PF3)2* → RhCl(PF3)* + PF3*", "covered_by": "CH3*, 14 in the cell, or 7.9 a nm²", "face": "Rh(211)", "about": "Part of a network of reactions for the thermal atomic layer deposition of Rh on itself. The slab was cut from the crystal at rev-vdW-DF2's lattice (a = 3.811 Å), and is 8.4 Å thick, with its lowest 50% of atoms held. It has (111) terraces three atoms wide, between (100) steps. In rev-vdW-DF2's tests of this slab with Cl, CO and an adatom, a finer k-mesh than the energies' moved an energy of adsorption by up to 0.02 eV (1.3%), a wider cell (where the site was the same) by 0.006 eV (0.4%), and more held layers by 0.03 eV (1.7%), where the percentages are of those energies' mean size. The clean slab has no moment in rev-vdW-DF2, but r²SCAN+rVV10 has a magnetic state that is 2 meV an atom lower, which isn't used.", "method": "Plane-wave PAW DFT in our DFT code. rev-vdW-DF2 made the structures and vibrations, from starts that learned potentials proposed, and r²SCAN+rVV10, optB88-vdW and RPBE are single points on those structures. optB88-vdW is close kin to rev-vdW-DF2, so their agreement shows little. RPBE has no dispersion, so it binds large fragments too weakly, to the slab and to each other. A star marks what is adsorbed. Energies are electronic, with no zero-point energy unless they say so. PET-MAD ran with D3 dispersion. The slab is Rh120, with its lowest 60 atoms held, in a cell of 1.78 nm² by 25 Å, with a dipole correction. Its k-mesh is 2×2 shifted for structures and 2×2 shifted for energies, which are extrapolated from a Gaussian smearing of 0.2 eV. Each energy had a search for lower electronic states. rev-vdW-DF2's also tested for a magnet, and the other methods have spin only where it found one. In a bond or a structure the slab's atoms are marked (s) and the layer's (l), and z is from the slab's highest atom under the layer alone. Atoms count as bonded within 1.22 times the sum of their covalent radii plus 0.1 Å, and hollows of different stacking aren't told apart. Wavenumbers are with the slab held still, so by the reduced mass the stretch of a bond to one of its atoms is too low, by up to about half where that atom is much the lighter. The layer is held still too, so the stretch of a heavy atom's bond to one of its light atoms can be several times too low. The layer's copies are spectators, and whatever the equation names is added to them. Every structure has that same count, which stay whole on the slab but are arranged anew, and its energy is taken against the layer alone, as its own search arranged it, which needn't be the lowest way. What is added can squeeze the spectators into the rest of a small cell, which can cost more than on a wide face at this coverage. Only a metal atom that is added, bare or in a complex, may bond to spectators, and not if one of its ligands is their like. Any other bond to one counts as another species, and so as another step. Whether such a layer would form, or last at a process's temperature, isn't tested here. Each reactant and product is at its lowest found, in a cell of its own with the whole layer. But RhCl(PF3)2* was sought by landing the free molecule, so a lower form may lie behind a barrier. A path may pass through such a form, and the values still count from the given one.", "the_layer_alone_in_rev-vdW-DF2": {"copies_by_their_bonds": {"C to 1 Rh": 11, "C to 2 Rh; H to 1 Rh": 2, "C to 3 Rh": 1}}, "search": "The learned potential PET-MAD began 18 scans and 40 guesses with the bonds half made, tried tops in 64 further arrangements of the spectators, and refined the lowest. DFT tried 3 of its lowest paths, and a lower one may exist. Moves between sites, of the spectators too, are taken to be faster than the step.", "known_errors": ["Against 15 barriers of small molecules on Ru, Rh, Ir and NiAl, derived from measurements (three are those of functionals that match molecular beams, one of them RPBE), the mean absolute error was 0.41 eV (46% of the mean size) in rev-vdW-DF2, 0.50 (55%) in r²SCAN+rVV10, 0.35 (39%) in optB88-vdW and 0.16 (18%) in RPBE. On average rev-vdW-DF2 put the 7 from the gas 0.56 eV (77%) too low, the 5 splittings on the surface 0.29 eV (31%) too low and the 3 recombinations 0.28 eV (22%) too high. In rev-vdW-DF2, 29 differences between them of over 0.2 eV (0.87 on average) were 58% off, and 86% had the right sign. So rev-vdW-DF2 missed our pass mark (0.2 eV and 25%, with differences under 50% off and 85% right in sign). RPBE met it. Trends between faces are barely tested. No measured case had a halogen, a precursor or a large ligand, or was on Mo or a silicide.", "In all 26 whole reactions that were checked against tabulated enthalpies (of metal halides, carbonyls and RuO₄), all four methods put the way from the gaseous precursor to the film too far uphill, by a mean 1.6 to 1.9 eV a molecule (47% to 57% of the mean size). Their spread doesn't show this error, and how it's shared among the steps is unknown.", "That check is of clean faces. Among spectators only two values were checked, water's binding among O on Ru and CO's barrier to burning among O on Rh (with 0.44 of a layer, against the measured 0.5), and the mean absolute error was 0.18 eV (20% of the mean size) in rev-vdW-DF2, 0.33 (37%) in r²SCAN+rVV10, 0.18 (21%) in optB88-vdW and 0.27 (30%) in RPBE. These are too few for a pass.", "A lower arrangement may exist. A fragment that is no step's reactant has seldom had such a start.", "Of 161 random states and tops on covered faces, a search twice as long from another seed found one lower by over 0.1 eV for 29 (18%), by 1.12 eV at most, and only a higher one for 25. It found one for 1 of the 2 that had none.", "In 14 random cases with no spin in the narrower cells, VASP's r²SCAN+rVV10 gave the saddles' heights over their two ends within 0.008 eV of this program's on average (1.0% of their mean size), and 0.04 eV at worst."], "outcome": "On the lowest proposed path DFT couldn't converge this step's saddle, so the barrier is only an estimate, which may be too high or too low. The top is no stationary point: DFT relaxed it with its reacting coordinates held where PET-MAD's path was highest, and with springs on any other bond within the adsorbate that was about to part. ", "entrance": "PET-MAD pressed the molecule through the layer onto the slab and lifted it off in several ways, and DFT relaxed only the highest point of the lowest one or two, with the height of its centre held and springs that keep its bonds from stretching far, which can raise it. A point whose layer then moved by over 0.8 Å is passed over, so the easiest way in may be lower. It lay 4.6 Å from the slab, and at 0.67 eV against the free molecule in rev-vdW-DF2. It was still 1.2 Å above the layer there, so that energy probably comes from bending the molecule or rearranging the layer, which weren't told apart. It may be a real cost of getting ready to bind, or may be the search's. The layer moved by up to 0.7 Å in that relaxation, so a point further in may lie higher.", "in_rev-vdW-DF2": {"apart": {"RhCl(PF3)2*": "Rh to 5 Rh; Cl to 2 Rh; P to 1 Rh"}, "at_the_top": {"bonds_to_the_slab_Å": {"Rh1–Rh(s)": [2.68, 2.69, 2.69, 2.7, 2.72], "Cl2–Rh(s)": [2.49, 2.49, 2.73], "P4–Rh(s)": [2.19, 2.78]}, "own_bonds_Å": {"Rh1–Cl2": 2.48, "F3–P4": 1.59, "P4–F5": 1.6, "P4–F6": 1.61, "Rh1–P8": 2.18, "F7–P8": 1.59, "P8–F9": 1.58, "P8–F10": 1.59}, "bader_charge_e": -0.48, "bader_charges_e": {"Rh1": 0.02, "Cl2": -0.37, "P4": 2.28, "F5": -0.8, "F6": -0.8, "F7": -0.8, "P8": 2.38, "F9": -0.78, "F10": -0.8}, "work_function_eV": {"the_layer_alone": 4.67, "with_it": 5.04}, "wavenumbers_cm-1": "37 52 61 72 82 98 101 125 127 142 156 176 185 194 197 206 220 255 319 344 368 378 489 504 712 758 781 787 790 820", "to_the_nearest_spectators_Å": ["F6–H(l) 1.98", "F5–H(l) 2.19", "F7–H(l) 2.21"]}}, "notes": ["On the clean face's lowest proposed path DFT found no saddle, as it only falls towards the products, so there is no top to compare.", "In RPBE the reactant lies above the free molecule at this structure, so barriers and rates from that state mean little there."], "doubts": ["Some of these results are doubtful; see the notes after them."], "notes_on_the_results": {"doubts": ["RhCl(PF3)2* has a pose 0.26 eV lower in rev-vdW-DF2 that counts as broken, though its Rh–P distance is only 3.14 Å, so its energy depends on where a bond is taken to end.", "In rev-vdW-DF2 2 of 7 starts of RhCl(PF3)2* didn't stay as they were. The lowest of those became RhCl(PF3)* + PF3*, 0.26 eV below the given state, which may be short-lived.", "RhCl(PF3)2* on the clean face is 0.16 eV higher in rev-vdW-DF2 in the lowest pose found with no bond past the usual limit.", "In rev-vdW-DF2 3 of 5 starts of RhCl(PF3)2* on the clean face didn't stay as they were. The lowest of those became Rh(PF3)* + PF3* + Cl*, 0.68 eV below the given state, which may be short-lived.", "On PET-MAD 63 of 112 starts of RhCl(PF3)2* on the clean face broke up, so it may split as it lands. Its state is only the lowest that stayed whole."]}, "run_times": ["a search for a fragment's layers with the learned potential PET-MAD (240 atoms): 11,881 s on 16 vCPUs (Intel Xeon).", "anneals by molecular dynamics, and relaxations with a learned potential, and not DFT (176 atoms): 99 s on one shared H100.", "relaxations with a learned potential, and not DFT (176 atoms): 1 s on one shared H100.", "rev-vdW-DF2 relaxation of a slab in our DFT code, 5 runs (176 atoms): 360 to 1,377 s each on 16 vCPUs (AMD EPYC, Intel Xeon).", "rev-vdW-DF2 single point on a slab in our DFT code, with a search for lower electronic states, 3 runs (176 to 186 atoms): 93 to 1,598 s each on 16 vCPUs (AMD EPYC, Intel Xeon).", "a search for a fragment's poses with the learned potential PET-MAD (130 atoms): 2,266 s on 16 vCPUs (AMD EPYC).", "a search for a step's saddles with the learned potential PET-MAD, 2 runs (130 to 186 atoms): 1,626 to 2,761 s each on 16 vCPUs (AMD EPYC, Intel Xeon).", "a search for a fragment's poses among spectators with the learned potential PET-MAD (186 atoms): 3,491 s on 16 vCPUs (Intel Xeon).", "rev-vdW-DF2 search for a saddle and its ends in our DFT code, with the learned potential PET-MAD choosing the steps (186 atoms): 22,089 s on 16 vCPUs (Intel Xeon).", "r²SCAN+rVV10 single point on a slab in our DFT code, with a search for lower electronic states, 2 runs (176 to 186 atoms): 446 to 514 s each on 16 vCPUs (Intel Xeon).", "optB88-vdW single point on a slab in our DFT code, with a search for lower electronic states, 2 runs (176 to 186 atoms): 94 to 357 s each on 16 vCPUs (AMD EPYC, Intel Xeon).", "RPBE single point on a slab in our DFT code, with a search for lower electronic states, 2 runs (176 to 186 atoms): 84 to 255 s each on 16 vCPUs (AMD EPYC, Intel Xeon).", "rev-vdW-DF2 force constants of an adsorbate by finite differences in our DFT code, 2 runs (186 atoms): 2,526 to 5,172 s each on 16 vCPUs (Intel Xeon)."]}